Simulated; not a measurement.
{"formula": "Ti6Pd5Sn", "space_group": "Immm", "property": "relaxed structure and formation energy", "method": {"name": "r²SCAN", "program": "dft", "known_error": "On alloys and other crystals with few anions or none in our tests, it missed measured formation enthalpies by 0.05 eV per atom and volumes by 1.5% on average. Its competing phases and elements may have used any of our builds. Put on one zero, their energies agreed within 0.13 meV per atom in nine of ten, but about one magnetic run in fifty ended in another state."}, "notes": ["A learned potential took the relaxation's first steps, and DFT finished it. No distortion of lower symmetry was looked for, except any that an order of spins or orbitals brings, so the crystal may be unstable against one.", "The values with spin–orbit coupling rest on a further run, with no atom moved and the spins started along c. All the others leave it out.", "The hull is built from a list of measured and predicted phases of these elements, in the same method. Most of those were relaxed by a learned potential and then loosely by DFT, which in a few left the potential's cell as it was.", "In our tests the cohesive energies of 22 transition metals missed by 0.4 eV per atom on average, and a compound carries its elements' errors in proportion.", "The states at the Fermi level are averaged over about 0.1 eV.", "A label such as Ti1 counts that element's sites, in the structure's order.", "The formation energy is relative to ω-Ti (lower in r²SCAN than its usual form), fcc Pd (ferromagnetic in r²SCAN, unlike the real metal; the moments lower that metal by about 10 meV per Pd atom) and grey Sn.", "Our list of phases has no other structure of this formula, so none was compared.", "r²SCAN puts grey tin, the reference for Sn, about 0.1 eV per atom too far below white tin, the metal (against the real difference in Mehl et al., arXiv:2010.07168). So a metal's formation energy can be about 0.1 eV too high for each Sn atom, as our fit to measured intermetallics also finds, with a wide scatter. That changes its energy above the hull only where elemental Sn is a competing phase.", "r²SCAN can give a metal moments that are too large, or that the real one lacks, and can choose the wrong order."], "structure": {"cell": {"a": 4.012, "b": 7.98, "c": 12.032}, "sites": [["Ti", "4g", 0, 0.2322, 0], ["Ti", "8l", 0, 0.2598, 0.3303], ["Pd", "2b", 0, 0.5, 0.5], ["Pd", "4i", 0, 0, 0.1699], ["Pd", "4j", 0.5, 0, 0.3345], ["Sn", "2c", 0.5, 0.5, 0]], "relaxed_in": "r²SCAN", "before_relaxation": {"source": "a calculated one from the Alexandria database", "space_group": "Immm", "cell": {"a": 4.011, "b": 8.017, "c": 12.062}, "sites": [["Ti", "4g", 0, 0.232, 0], ["Ti", "8l", 0, 0.2582, 0.3295], ["Pd", "2b", 0, 0.5, 0.5], ["Pd", "4i", 0, 0, 0.1701], ["Pd", "4j", 0.5, 0, 0.3349], ["Sn", "2c", 0.5, 0.5, 0]]}}, "values": {"formation_energy_eV_per_atom": -0.514, "energy_above_hull_meV_per_atom": 36, "cohesive_energy_eV_per_atom": 4.84, "band_gap_eV": 0.0, "states_at_fermi_level_per_eV_per_atom": 0.85, "unenhanced_sommerfeld_coefficient_mJ_per_K2_per_mol_of_atoms": 2.01, "density_g_per_cm3": 8.09, "volume_Å3_per_atom": 16.05, "magnetic_order": "antiferromagnetic", "kind_of_order_is_decided_in_this_method": true, "net_moment_μB_per_formula_unit": 0.0, "formation_energy_with_spin_orbit_eV_per_atom": -0.513, "band_gap_with_spin_orbit_eV": 0.0, "states_at_fermi_level_with_spin_orbit_per_eV_per_atom": 0.85, "dimensions_of_bonding": 3, "is_polar": false, "nearest_neighbours_Å": {"Ti–Pd": 2.73, "Pd–Sn": 2.83}, "neighbours": {"Ti1": "6 Pd (2 at 2.73, 2 at 2.76 and 2 at 2.92 Å), 4 Ti at 2.86 Å and 2 Sn at 2.93 Å [cuboctahedron]", "Ti2": "7 Pd at 2.76 to 2.89 Å, 4 Ti (2 at 2.79 and 2 at 2.86 Å) and 1 Sn at 2.91 Å [cuboctahedron]", "Pd1": "8 Ti (4 at 2.73 and 4 at 2.80 Å) and 4 Pd at 2.86 Å [cuboctahedron]", "Pd2": "8 Ti (2 at 2.76, 4 at 2.77 and 2 at 2.83 Å) and 4 Pd (2 at 2.82 and 2 at 2.86 Å) [cuboctahedron]", "Pd3": "8 Ti (2 at 2.76, 4 at 2.89 and 2 at 2.92 Å), 2 Pd at 2.82 Å and 2 Sn at 2.83 Å [cuboctahedron]", "Sn": "4 Pd at 2.83 Å and 8 Ti (4 at 2.91 and 4 at 2.93 Å) [cuboctahedron]"}, "lowest_mixture_of_other_formulas": [{"formula": "Ti2Pd", "space_group": "I4/mmm", "share_of_atoms": 0.438, "formation_energy_eV_per_atom": -0.453, "structure_is_from": "the Materials Project"}, {"formula": "Ti2Pd3", "space_group": "Cmcm", "share_of_atoms": 0.312, "formation_energy_eV_per_atom": -0.616, "structure_is_from": "the Materials Project"}, {"formula": "TiPdSn", "space_group": "F-43m", "share_of_atoms": 0.25, "formation_energy_eV_per_atom": -0.635, "structure_is_from": "the Materials Project"}], "energy_above_that_mixture_meV_per_atom": 36}, "run_times": {"relaxation_and_ground_state": ["The learned potential PET-MAD, first guess at the structure, which DFT may not use (12 atoms): 13 s on 4 vCPUs (AMD EPYC).", "r²SCAN single point, 2 runs (12 atoms): 11 s (48 k-points, spin-polarised) and 14 s (288 k-points, light settings) on 4 vCPUs (AMD EPYC).", "r²SCAN single point, 32 runs (spin-polarised): from 10 s (12 atoms, 288 k-points, light settings) to 2.0 min (48 atoms, 144 k-points) on 16 vCPUs, summing to 18 min.", "r²SCAN relaxation, 3 runs (spin-polarised): from 19 s (12 atoms, 189 k-points, 7 steps) to 2.0 min (48 atoms, 60 k-points, 5 steps) on 16 vCPUs (AMD EPYC), summing to 3.8 min.", "r²SCAN single point (12 atoms, 288 k-points, spin-polarised, light settings): 77 s on 16 vCPUs (AMD EPYC).", "r²SCAN single point with band energies (24 atoms, 288 k-points, bands at 126 k-points, spin-polarised): 2.2 min on 16 vCPUs (AMD EPYC).", "r²SCAN single point with density of states (24 atoms, 48 k-points, 384-point k-mesh for the density of states, spin-polarised): 49 s on 16 vCPUs (AMD EPYC).", "r²SCAN+SOC single point with density of states (24 atoms, 48 k-points, 384-point k-mesh for the density of states): 2.5 min on 16 vCPUs (AMD EPYC).", "Together these used 7.6 vCPU-hours."]}}